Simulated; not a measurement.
{"formula": "YIrAl11", "space_group": "C2/m", "property": "relaxed structure and formation energy", "method": {"name": "r²SCAN", "program": "dft", "known_error": "On alloys and other crystals with few anions or none in our tests, it missed measured formation enthalpies by 0.05 eV per atom and volumes by 1.5% on average. Its competing phases and elements may have used any of our builds. Put on one zero, their energies agreed within 0.13 meV per atom in nine of ten, but about one magnetic run in fifty ended in another state."}, "notes": ["A learned potential took the relaxation's first steps, and DFT finished it. No distortion of lower symmetry was looked for, except any that an order of spins or orbitals brings, so the crystal may be unstable against one.", "The values with spin–orbit coupling rest on a further run, with no atom moved. All the others leave it out.", "The hull is built from a list of measured and predicted phases of these elements, in the same method. Most of those were relaxed by a learned potential and then loosely by DFT, which in a few left the potential's cell as it was.", "In our tests the cohesive energies of 22 transition metals missed by 0.4 eV per atom on average, and a compound carries its elements' errors in proportion.", "The states at the Fermi level are averaged over about 0.1 eV.", "A label such as Al1 counts that element's sites, in the structure's order.", "The formation energy is relative to hcp Y (ferromagnetic in r²SCAN, unlike the real metal; the moments lower that metal by about 40 meV per Y atom), fcc Ir and fcc Al.", "Our list of phases has no other structure of this formula, so none was compared."], "structure": {"cell": {"a": 5.169, "b": 12.592, "c": 7.09, "beta": 110.33}, "sites": [["Y", "2a", 0, 0, 0], ["Ir", "2d", 0, 0.5, 0.5], ["Al", "2c", 0, 0, 0.5], ["Al", "4e", 0.25, 0.25, 0], ["Al", "8j", 0.1086, 0.3913, 0.2247], ["Al", "8j", 0.1816, 0.1745, 0.3578]], "relaxed_in": "r²SCAN", "before_relaxation": {"source": "a guess, made by putting other elements into a known structure and scaling its cell", "space_group": "C2/m", "cell": {"a": 5.17, "b": 12.624, "c": 7.224, "beta": 109.4}, "sites": [["Y", "2a", 0, 0, 0], ["Ir", "2d", 0, 0.5, 0.5], ["Al", "2c", 0, 0, 0.5], ["Al", "4e", 0.25, 0.25, 0], ["Al", "8j", 0.1113, 0.3896, 0.2317], ["Al", "8j", 0.1832, 0.1753, 0.3593]]}}, "values": {"formation_energy_eV_per_atom": -0.306, "energy_above_hull_meV_per_atom": 75, "cohesive_energy_eV_per_atom": 4.21, "band_gap_eV": 0.0, "states_at_fermi_level_per_eV_per_atom": 0.39, "unenhanced_sommerfeld_coefficient_mJ_per_K2_per_mol_of_atoms": 0.93, "density_g_per_cm3": 4.44, "volume_Å3_per_atom": 16.64, "magnetic_order": "none", "formation_energy_with_spin_orbit_eV_per_atom": -0.303, "band_gap_with_spin_orbit_eV": 0.0, "states_at_fermi_level_with_spin_orbit_per_eV_per_atom": 0.39, "dimensions_of_bonding": 3, "is_polar": false, "nearest_neighbours_Å": {"Al–Al": 2.58, "Ir–Al": 2.58, "Y–Al": 3.24}, "neighbours": {"Y": "18 Al at 3.24 to 3.55 Å and 2 Ir at 3.59 Å", "Ir": "10 Al (2 at 2.58, 4 at 2.60 and 4 at 2.72 Å) and 2 Y at 3.59 Å [icosahedron]", "Al1": "2 Ir at 2.58 Å, 8 Al (4 at 2.65 and 4 at 2.72 Å) and 2 Y at 3.55 Å [icosahedron]", "Al2": "10 Al at 2.58 to 2.90 Å and 2 Y at 3.40 Å [icosahedron]", "Al3": "1 Ir at 2.60 Å, 9 Al at 2.65 to 2.99 Å and 2 Y at 3.28 and 3.29 Å [distorted icosahedron]", "Al4": "12 Al at 2.68 to 3.21 Å, 1 Ir at 2.72 Å and 1 Y at 3.24 Å"}, "lowest_mixture_of_other_formulas": [{"formula": "YIr2Al10", "space_group": "Cmcm", "share_of_atoms": 0.5, "formation_energy_eV_per_atom": -0.619, "structure_is_by_analogy": true}, {"formula": "Al", "share_of_atoms": 0.346}, {"formula": "YAl3", "space_group": "P6_3/mmc", "share_of_atoms": 0.154, "formation_energy_eV_per_atom": -0.468, "structure_is_from": "the Materials Project"}], "energy_above_that_mixture_meV_per_atom": 75}, "notes_on_the_results": {"notes": ["No moments survive from a start with parallel spins."]}, "run_times": {"relaxation_and_ground_state": ["The learned potential PET-MAD, first guess at the structure, which DFT may not use (13 atoms): 11 s on 4 vCPUs (AMD EPYC).", "r²SCAN single point, 2 runs (13 atoms): 10 s (160 k-points, light settings) and 12 s (48 k-points, spin-polarised) on 4 vCPUs (AMD EPYC).", "r²SCAN single point, 2 runs (13 atoms): 8 s (450 k-points) and 8 s (160 k-points, spin-polarised, light settings) on 16 vCPUs (AMD EPYC).", "r²SCAN relaxation, 2 runs (13 atoms): 14 s (192 k-points, 7 steps) and 15 s (450 k-points, 6 steps) on 16 vCPUs (AMD EPYC).", "r²SCAN single point with band energies (13 atoms, 240 k-points, bands at 330 k-points): 11 s on 16 vCPUs (AMD EPYC).", "r²SCAN single point with density of states (13 atoms, 96 k-points, 768-point k-mesh for the density of states): 7 s on 16 vCPUs (AMD EPYC).", "r²SCAN+SOC single point with density of states (13 atoms, 96 k-points, 768-point k-mesh for the density of states): 20 s on 16 vCPUs (AMD EPYC).", "Together these used 24 vCPU-minutes."]}}